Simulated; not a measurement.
{"formula": "LaYAgZn", "space_group": "F-43m", "property": "Bader charges", "method": {"name": "r²SCAN, with Bader's analysis of the density", "program": "our DFT code", "known_error": "In our tests on over 100 crystals, our DFT code's and VASP's mean charges of an element differed by 0.01 e in the median, and by about 0.3 e at most, in perchlorates, where our DFT code's match a calculation with all the electrons."}, "notes": ["A Bader charge is not an oxidation state: in a salt it's usually smaller, and in an alloy it also counts how the atoms share the space.", "Our own script averages the atoms' charges, and gives any maximum of the density on a bond between two like atoms of a non-metal or metalloid to those atoms.", "Electrons between the atoms, as in an electride, count as an atom's unless the density has a maximum there."], "structure": {"cell": {"a": 7.406}, "sites": [["La", "4a", 0, 0, 0], ["Y", "4b", 0.5, 0.5, 0.5], ["Ag", "4c", 0.25, 0.25, 0.25], ["Zn", "4d", 0.75, 0.75, 0.75]], "relaxed_in": "r²SCAN", "starting_structure": "a calculated one from the Alexandria database"}, "values": {"mean_charges_e": {"La": 1.25, "Y": 1.51, "Ag": -1.48, "Zn": -1.29}, "mean_basin_volumes_Å3": {"La": 24.3, "Y": 18.6, "Ag": 30.6, "Zn": 28.1}}, "ground_state": {"method": "r²SCAN", "program": "our DFT code", "energy_above_hull_meV_per_atom": 35, "magnetic_order": "none"}, "run_times": {"this_property": ["Our DFT code, r²SCAN single point with Bader charges (4 atoms, 13×13×13 k-mesh): 14 s on 4 vCPUs (AMD EPYC)."]}}